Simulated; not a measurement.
{"formula": "U3Fe2Si7", "space_group": "Cmmm", "property": "optical response and colour of a metal", "method": {"name": "r²SCAN", "program": "dft", "known_error": "In our tests on 21 metals, its reflectance near 633 nm missed the measured one by 4 percentage points in the median, but by 19 to 28 in copper, TiN and AuAl₂, and in an earlier test by 38 in VN."}, "notes": ["The spectrum is that of independent particles, without local fields or spin–orbit coupling. The free electrons' damping isn't calculated, but taken as 0.1 eV. The transitions between bands are smeared by 0.1 eV, and their lifetimes, which would smooth peaks and dips, are left out.", "A reflectance is a flat surface's at normal incidence, and the colour is that of its mirror reflection in daylight. They and ε are means over polarisations. The film is free-standing and has that mean ε, and the sunlight is AM1.5G. The sphere is far smaller than the wavelength, and a value for a range is a mean over photon energy.", "These are the figures of the magnetic order that is given, and can change much with that order. The plasma energy and colour can be far off if the moments are false. Correlation, which makes the electrons of a narrow f band heavier, is left out, so the real plasma energies are probably lower. Its magnetic order, with its orbitals, has less symmetry than the structure, and so adds to any difference between polarisations. Domains, or warmth, would average that part out. r²SCAN misplaces the f levels of uranium, so the transitions from or to them are unreliable.", "The lowest plasmon is taken as the first energy at which ε₁ rises through zero with an ε₂ under 2, or under 5 if that zero is sharp. The strongest peak of energy loss can lie far higher. Over 8 eV ε₁ often grazes zero, so the plasmon can be many eV wide, and another zero could have counted. Its energy hasn't been tested against measurement.", "The remaining notes are on the crystal's structure and ground state.", "A partly filled 5f shell has several states in r²SCAN, and a calculation can end in one that is up to 0.1 eV per atom above the lowest, with another gap and another ranking of the magnetic orders. In our tests, r²SCAN's volumes for metals with moments on uranium ran from 4% too small to 7% too large.", "DFT can miss strong correlation in the 5f bands of uranium, so the real states at the Fermi level may be quite different.", "r²SCAN can give a metal moments that are too large, or that the real one lacks, and can choose the wrong order."], "caution": "The crystal's structure or ground state is in some doubt; see the notes after the results.", "values": {"unscreened_plasma_energy_of_free_electrons_eV": 1.61, "least_unscreened_plasma_energy_over_polarisations_eV": 1.15, "polarisation_of_plasmon_and_onset": "along a", "lowest_plasmon_eV": 17.6, "interband_onset_eV": null, "reflectance_percent": {"450 nm": 48, "550 nm": 52, "633 nm": 54, "650 nm": 54}, "permittivity_at_633_nm": {"ε1": 7.1, "ε2": 26}, "interband_ε2": {"0.5 eV": 41, "0.75 eV": 35, "1 eV": 39, "1.25 eV": 34, "1.5 eV": 26, "2 eV": 26, "3 eV": 15, "5 eV": 12}, "colour_CIELAB": {"L*": 77, "a*": 1, "b*": 4, "C*": 4}, "sunlight_absorbed_by_an_opaque_piece_percent": 46, "daylight_through_a_10_nm_film_percent": 20, "width_of_hyperbolic_range_eV": 0.0, "absorption_of_a_small_sphere_in_water_um2_per_um3": {"400 to 700 nm": 12, "700 to 1350 nm": 3.9}, "mean_interband_ε2_from_800_to_2500_nm": 35}, "structure": {"cell": {"a": 3.979, "b": 24.59, "c": 4.034}, "sites": [["U", "2a", 0, 0, 0], ["U", "4j", 0, 0.3164, 0.5], ["Fe", "4i", 0, 0.1268, 0], ["Si", "2c", 0.5, 0, 0.5], ["Si", "4i", 0, 0.2202, 0], ["Si", "4i", 0, 0.4136, 0], ["Si", "4j", 0, 0.0868, 0.5]], "relaxed_in": "r²SCAN", "starting_structure": "a measured one from the Crystallography Open Database"}, "ground_state": {"method": "r²SCAN", "program": "dft", "energy_above_hull_meV_per_atom": 0, "magnetic_order": "antiferromagnetic"}, "notes_on_the_results": {"notes": ["The free electrons' plasma energy is 1.61 eV (2.1 along a, 1.2 along b and 1.4 along c). The plasmon is given for light polarised along a, where the crystal conducts best. That polarisation's ε₁ first rises through zero at 0.27 eV, but with an ε₂ of 55 that is too damped to count as a plasmon. The lowest zero that is sharp, or has little loss, is the plasmon at 17.60 eV.", "For light polarised along a, the ε₂ of the transitions between bands is already over 1 at 0.3 eV, the lowest energy that is looked at, so no onset is given. A clear window, in which it stays under 1 just above the plasmon, is looked for only where the plasmon lies under 5 eV.", "At 633 nm, depending on the polarisation, it reflects 54% along a, 57% along b and 53% along c, a contrast of 4 points.", "The absorption of a small sphere of it in water has no strong, clear peak between 0.5 and 5 eV, but rises to 37 μm² per μm³ by 5 eV. The sphere's plasmon needs ε₁ near −3.5 and a small ε₂.", "From 5.52 eV to 6.03 eV, ε₁ is negative for one polarisation and positive for another, and that is the widest of several such stretches. But to count as hyperbolic it has to be larger in size than ε₂ in both, and no such range is 0.05 eV wide. Within that stretch it comes nearest at 5.75 eV, where ε is −0.22 + 12i along a, −0.94 + 13i along b and 0.86 + 12i along c.", "The remaining notes are on the crystal's structure and ground state.", "The ground state's moments on uranium are the spins alone, without the orbital moments that spin–orbit coupling brings. The real moments on uranium, and their order, may be quite different, and in many such metals they vanish.", "Spin–orbit coupling takes the ground state's density of states at the Fermi level from 0.40 to 0.68 per eV per atom. So large a change may come from a sharp peak, and is then unreliable."]}, "run_times": {"this_property": ["r²SCAN single point with independent-particle optics (24 atoms, 320 k-points, 210 empty bands, spin-polarised): 4.0 h on 16 vCPUs (AMD EPYC)."]}}